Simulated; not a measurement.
{"material": "amorphous SiO₂/largely crystalline HfO₂ with an oxide layer of 50% Po and 50% Y, at 3.6×10¹⁴ cations/cm²", "family": "thinner and thicker dipole layers between amorphous silica and largely crystalline hafnia", "design": {"dopant": "Y", "codopant": "Po", "share": 50, "cations": 4}, "added_cations_1e14_per_cm2": {"Po": 1.81, "Y": 1.81}, "method": "Learned potentials made this structure. NEP89 quenched the two films, and PET-MAD relaxed them, and then, with every mass set to 25 u, melted the middle of the stack at 5000 K, held it at 3200 K for 4.5 ps, cooled it to 1400 K in 9 ps and then to 100 K, and relaxed it. r²SCAN at 500 eV (PAW, Γ point, dipole correction) then relaxed it for up to 12 steps, towards 0.12 eV/Å. Atoms tagged 0 stayed where the potentials put them, and those tagged 2 moved as one body. The undoped stacks' and crystalline oxides' values were calculated beforehand in the DFT code, with the same PAW files. A threshold shift is the vacuum step of a blank, which is the same stack with a layer of HfO₂, less this stack's. The blank's layer has as many cations as this one. What HSE06 adds to the blank is taken from a blank with eight. No cell was tested for whether bonds still join the silica to the hafnia.", "check_against_measurements": "At this dose the method failed its check. With La, Al and Y, mean shifts from the blank were 0.165 V off, where predicting no shift gives 0.166, though the three came out in the measured order. From the stack with no layer, which wasn't the check's zero, they were 0.05 V off. The measured values were interpolated or scaled from other doses, and the other elements and quantities are unchecked at this one. No measured shift was compared for Po. Measured with Y alone, in other stacks: −0.14 V for 0.1 nm of its oxide, and −0.22 V for 0.7 nm (Zheng et al., IEEE Transactions on Electron Devices, 2022).", "limits": "There is no silicon channel, gate metal or fixed charge, and the layer was put at the interface by hand. The potentials have no explicit long-range electrostatics. PET-MAD's energies favour large dipoles more than r²SCAN's do, so it probably exaggerates differences between layers. The slab's free faces can set its gap. The melt's height is fixed by an assumed volume for each oxide, which the added thickness mostly repeats.", "note": "This is one small glass. Its step scatters from glass to glass by 0.6 to 1.2 V, depending on the layer, so only the mean of many is a prediction. A state's shares are as the DFT code divides it among the atoms, and another division would give other shares.", "zero_of_the_shifts": "The blank only adds HfO₂ to HfO₂, which should shift nothing, yet its vacuum step lies 0.21 ± 0.05 V from that of the stack with no layer, for an unknown cause. So the zero of these shifts is unsure by about that much, and those from the blank were mostly more negative than the measured ones.", "threshold_shift_of_all_cells_V": {"mean": -0.517, "standard_error": 0.073, "cells": 127, "mean_from_the_stack_with_no_layer": -0.297}, "r2SCAN": {"vacuum_step_hafnia_less_silica_eV": -0.93, "slab_gap_eV": 3.206, "highest_filled_state_shares": {"O": 0.95, "Si": 0.0, "Hf": 0.05, "Po": 0.0, "Y": 0.0}, "lowest_empty_state_shares": {"O": 0.46, "Si": 0.02, "Hf": 0.03, "Po": 0.48, "Y": 0.0}, "threshold_shift_V": -0.772, "largest_force_left_eV_per_angstrom": 0.065, "dopants": {"Po": {"effective_coordination_number": 3.3, "oxygen_bond_angstrom": 2.044, "share_of_its_oxygens_on_Si": 0.29, "share_of_its_oxygens_on_Hf": 0.86}, "Y": {"effective_coordination_number": 5.46, "oxygen_bond_angstrom": 2.257, "share_of_its_oxygens_on_Si": 0.09, "share_of_its_oxygens_on_Hf": 0.91}}, "Si_O_Si_bridges": 45, "oxygens_on_one_Si": 6, "O_O_bonds": 0}, "structure_from_the_learned_potentials": {"cell_angstrom": [10.5, 10.5, 28.0], "elements": "O Si Si O O Si Si O O Si O O Si O O O O O Si O O O O O O O O O Si O O Si O O O Si Si O O O Si O O O Si O O Si O O Si Si Si O Si O O O O Si O O Si Si Si O Si Si O O O O O O Hf O Hf Hf O O O O Hf Hf O Hf O O O O O O Hf Hf O O Hf Hf O O Hf O O Hf Hf O O O O Hf Hf O O Hf O O Hf O O O O O Hf O O Hf O Hf O Hf O O O O Hf O O O Hf O O O O Hf O Po O Y O Y Po O O O O", "tags": "01110100000101101000111101010101000000001111011110100011100101011101100111221122212122111222121122112212222111121121112212121211122222121122112111111111111", "positions_angstrom": [[0.079, 10.281, 7.742], [5.425, 4.569, 12.966], [5.79, 5.924, 10.159], [1.199, 3.581, 9.848], [1.404, 2.57, 7.538], [6.555, 3.168, 9.195], [5.028, 10.358, 7.106], [2.867, 2.865, 5.428], [10.083, 4.404, 7.762], [9.795, 4.608, 6.15], [2.537, 8.238, 8.51], [7.582, 2.373, 10.143], [1.362, 2.436, 5.916], [8.669, 7.968, 11.398], [4.582, 0.69, 11.12], [9.0, 10.304, 5.583], [6.644, 7.26, 9.836], [5.268, 10.115, 8.685], [1.043, 3.939, 8.338], [8.203, 4.44, 5.799], [8.595, 9.105, 9.07], [4.942, 7.93, 13.616], [0.88, 2.024, 12.663], [0.509, 8.725, 10.304], [4.459, 1.349, 6.802], [8.514, 1.522, 12.562], [0.972, 0.906, 5.526], [4.453, 8.552, 10.974], [0.024, 10.211, 6.104], [2.814, 2.645, 11.282], [4.045, 9.175, 6.573], [4.326, 2.312, 11.009], [6.815, 3.069, 7.582], [0.403, 8.743, 5.583], [2.076, 5.134, 7.943], [9.358, 0.05, 8.794], [3.682, 5.298, 8.165], [0.218, 3.483, 5.39], [10.279, 6.094, 5.7], [7.656, 1.917, 5.463], [4.354, 7.492, 12.211], [0.317, 7.035, 12.403], [5.325, 6.032, 11.835], [8.185, 6.893, 14.963], [0.621, 7.326, 6.323], [4.28, 5.593, 9.652], [5.228, 3.224, 12.073], [5.198, 9.921, 10.343], [6.739, 9.694, 10.788], [2.228, 7.192, 6.112], [10.217, 8.394, 11.716], [4.264, 2.882, 6.274], [7.805, 0.562, 6.328], [8.265, 0.832, 7.873], [8.895, 2.076, 11.038], [5.066, 2.652, 9.586], [6.723, 4.716, 9.714], [6.435, 10.212, 6.324], [4.238, 3.925, 7.531], [1.539, 6.167, 11.746], [4.31, 6.599, 7.411], [1.441, 6.401, 10.138], [3.308, 7.849, 7.121], [1.154, 3.178, 11.464], [1.156, 7.705, 9.196], [9.646, 0.87, 10.158], [7.058, 3.302, 6.011], [7.669, 8.492, 10.237], [2.893, 6.864, 12.302], [5.545, 3.432, 5.394], [0.199, 7.421, 7.908], [9.86, 3.325, 11.284], [9.728, 7.212, 18.893], [6.363, 0.01, 13.916], [4.3, 3.735, 21.085], [0.418, 3.737, 22.559], [5.845, 9.084, 18.424], [2.45, 0.1, 16.317], [5.716, 5.49, 20.602], [3.186, 5.484, 20.797], [2.86, 0.233, 22.607], [7.047, 4.672, 13.109], [6.964, 1.984, 22.185], [0.598, 5.664, 18.476], [8.437, 5.485, 20.797], [6.965, 8.983, 22.185], [10.32, 9.604, 12.732], [8.591, 0.831, 15.083], [1.936, 8.55, 16.712], [8.109, 7.233, 22.609], [5.669, 3.738, 22.557], [5.713, 1.987, 20.6], [10.282, 0.798, 13.687], [1.715, 8.982, 22.186], [5.844, 2.217, 16.389], [10.098, 3.885, 18.877], [1.714, 5.483, 22.187], [4.301, 7.235, 21.086], [9.406, 2.013, 17.194], [1.819, 7.268, 18.929], [1.714, 1.984, 22.185], [0.419, 0.237, 22.558], [4.65, 0.279, 18.934], [9.552, 3.734, 21.085], [9.551, 7.236, 21.085], [0.418, 7.239, 22.561], [0.464, 1.988, 20.601], [7.334, 5.445, 17.045], [9.812, 0.093, 18.901], [5.799, 1.986, 18.446], [3.22, 7.12, 17.456], [3.187, 8.984, 20.797], [1.413, 4.653, 12.218], [5.433, 9.2, 15.069], [8.11, 0.233, 22.608], [2.16, 5.28, 17.246], [8.664, 3.894, 17.31], [4.58, 3.691, 18.745], [2.859, 7.231, 22.61], [3.186, 1.986, 20.796], [2.488, 2.125, 16.858], [8.436, 8.985, 20.797], [0.648, 8.923, 18.43], [2.86, 3.734, 22.61], [7.086, 9.079, 16.516], [9.55, 0.235, 21.084], [0.814, 0.418, 15.31], [5.927, 5.489, 18.466], [4.537, 7.238, 19.022], [4.3, 0.235, 21.084], [5.668, 0.239, 22.558], [0.466, 5.489, 20.602], [8.437, 1.986, 20.795], [5.668, 7.238, 22.56], [8.399, 7.237, 17.067], [0.465, 8.988, 20.601], [4.69, 5.751, 16.923], [1.844, 0.018, 18.316], [6.965, 5.483, 22.186], [5.715, 8.988, 20.602], [9.828, 5.619, 16.893], [8.581, 3.718, 15.191], [8.11, 3.733, 22.609], [8.643, 0.12, 17.119], [7.11, 0.337, 18.38], [6.991, 1.849, 14.316], [9.684, 8.9, 16.944], [3.803, 3.832, 16.35], [7.023, 7.385, 18.569], [0.771, 1.898, 18.392], [8.802, 5.311, 13.948], [3.943, 10.435, 15.072], [7.181, 3.54, 18.648], [4.536, 4.548, 14.257], [4.588, 8.651, 16.896]]}, "structure_after_r2SCAN": {"cell_angstrom": [10.5, 10.5, 28.0], "elements": "O Si Si O O Si Si O O Si O O Si O O O O O Si O O O O O O O O O Si O O Si O O O Si Si O O O Si O O O Si O O Si O O Si Si Si O Si O O O O Si O O Si Si Si O Si Si O O O O O O Hf O Hf Hf O O O O Hf Hf O Hf O O O O O O Hf Hf O O Hf Hf O O Hf O O Hf Hf O O O O Hf Hf O O Hf O O Hf O O O O O Hf O O Hf O Hf O Hf O O O O Hf O O O Hf O O O O Hf O Po O Y O Y Po O O O O", "tags": "01110100000101101000111101010101000000001111011110100011100101011101100111221122212122111222121122112212222111121121112212121211122222121122112111111111111", "positions_angstrom": [[0.079, 10.281, 7.742], [5.591, 4.607, 12.842], [5.832, 5.951, 10.075], [1.3, 3.556, 9.824], [1.404, 2.57, 7.538], [6.628, 3.189, 9.184], [5.028, 10.358, 7.106], [2.867, 2.865, 5.428], [10.083, 4.404, 7.762], [9.795, 4.608, 6.15], [2.537, 8.238, 8.51], [7.711, 2.456, 10.104], [1.362, 2.436, 5.916], [8.679, 7.971, 11.404], [4.588, 0.708, 11.106], [9.0, 10.304, 5.583], [6.67, 7.298, 9.776], [5.268, 10.115, 8.685], [1.043, 3.939, 8.338], [8.203, 4.44, 5.799], [8.61, 9.121, 9.087], [5.164, 7.92, 13.487], [1.033, 2.032, 12.521], [0.503, 8.715, 10.274], [4.459, 1.349, 6.802], [8.715, 1.548, 12.439], [0.972, 0.906, 5.526], [4.472, 8.557, 10.916], [0.024, 10.211, 6.104], [2.991, 2.843, 11.302], [4.045, 9.175, 6.573], [4.448, 2.344, 11.01], [6.815, 3.069, 7.582], [0.403, 8.743, 5.583], [2.076, 5.134, 7.943], [9.358, 0.05, 8.794], [3.682, 5.298, 8.165], [0.218, 3.483, 5.39], [10.279, 6.094, 5.7], [7.656, 1.917, 5.463], [4.45, 7.493, 12.149], [0.382, 7.06, 12.368], [5.404, 6.036, 11.742], [8.641, 6.941, 14.62], [0.621, 7.326, 6.323], [4.309, 5.591, 9.635], [5.462, 3.196, 12.024], [5.21, 9.94, 10.329], [6.749, 9.71, 10.785], [2.228, 7.192, 6.112], [10.235, 8.4, 11.692], [4.264, 2.882, 6.274], [7.805, 0.562, 6.328], [8.265, 0.832, 7.873], [9.047, 2.154, 10.96], [5.158, 2.644, 9.571], [6.776, 4.758, 9.636], [6.435, 10.212, 6.324], [4.238, 3.925, 7.531], [1.631, 6.219, 11.735], [4.31, 6.599, 7.411], [1.508, 6.412, 10.129], [3.308, 7.849, 7.121], [1.29, 3.25, 11.439], [1.165, 7.702, 9.185], [9.756, 0.935, 10.08], [7.058, 3.302, 6.011], [7.68, 8.51, 10.244], [2.98, 6.903, 12.307], [5.545, 3.432, 5.394], [0.199, 7.421, 7.908], [9.961, 3.44, 11.253], [10.215, 7.261, 18.555], [6.715, 0.053, 13.62], [4.814, 3.784, 20.743], [0.932, 3.787, 22.217], [6.307, 9.124, 18.104], [2.863, 0.121, 16.003], [6.23, 5.539, 20.26], [3.7, 5.534, 20.455], [3.374, 0.283, 22.266], [7.184, 4.758, 13.052], [7.478, 2.033, 21.843], [1.057, 5.717, 18.15], [8.951, 5.534, 20.455], [7.479, 9.032, 21.843], [10.393, 9.617, 12.676], [8.827, 0.902, 14.902], [2.358, 8.57, 16.36], [8.623, 7.282, 22.267], [6.183, 3.787, 22.215], [6.227, 2.037, 20.258], [10.469, 0.821, 13.59], [2.229, 9.031, 21.845], [6.213, 2.23, 16.067], [10.578, 3.932, 18.536], [2.229, 5.533, 21.846], [4.816, 7.284, 20.744], [9.873, 2.056, 16.876], [2.303, 7.317, 18.595], [2.229, 2.033, 21.843], [0.933, 0.287, 22.216], [5.123, 0.33, 18.596], [10.066, 3.784, 20.743], [10.065, 7.285, 20.743], [0.932, 7.288, 22.219], [0.978, 2.038, 20.26], [7.803, 5.475, 16.684], [10.307, 0.135, 18.571], [6.258, 2.028, 18.141], [3.682, 7.172, 17.131], [3.701, 9.033, 20.455], [1.476, 4.714, 12.231], [5.832, 9.254, 14.804], [8.624, 0.282, 22.266], [2.613, 5.326, 16.931], [9.15, 3.937, 16.964], [5.043, 3.739, 18.42], [3.374, 7.281, 22.268], [3.7, 2.035, 20.454], [2.891, 2.14, 16.535], [8.95, 9.034, 20.455], [1.113, 8.956, 18.091], [3.375, 3.783, 22.269], [7.494, 9.143, 16.207], [10.064, 0.285, 20.742], [1.139, 0.437, 15.11], [6.407, 5.538, 18.112], [5.029, 7.29, 18.674], [4.814, 0.284, 20.742], [6.182, 0.288, 22.216], [0.98, 5.538, 20.261], [8.951, 2.035, 20.453], [6.182, 7.287, 22.219], [8.868, 7.269, 16.704], [0.979, 9.037, 20.259], [5.158, 5.811, 16.594], [2.331, 0.036, 17.994], [7.479, 5.533, 21.845], [6.229, 9.037, 20.26], [10.3, 5.668, 16.554], [9.03, 3.742, 14.85], [8.625, 3.783, 22.268], [9.095, 0.16, 16.848], [7.575, 0.393, 18.085], [7.225, 1.889, 14.114], [10.117, 8.936, 16.616], [4.132, 3.89, 16.12], [7.503, 7.423, 18.206], [1.232, 1.928, 18.061], [9.069, 5.316, 13.592], [4.367, 10.526, 14.762], [7.649, 3.568, 18.27], [4.624, 4.623, 14.064], [4.979, 8.76, 16.611]]}, "run_times": ["melt and quench of 2 cells with the learned potential PET-MAD, 64 runs (155 atoms): 2,011 to 4,575 s each on 4 vCPUs (AMD EPYC, Intel Xeon).", "r²SCAN relaxation, 128 runs (155 atoms): 317 to 1,698 s each on 16 vCPUs (AMD EPYC, Intel Xeon).", "HSE06 single point, 4 runs (155 atoms): 602 to 861 s each on 16 vCPUs (AMD EPYC)."]}